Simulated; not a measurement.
{"material": "amorphous Tb₀.₈B₀.₂O₁.₅ on 4H-SiC", "family": "amorphous insulators on GaN and silicon carbide", "design": {"channel": "4H-SiC", "host": "Tb", "guest": "B", "share": 0.2, "nitrogen": 0}, "what": "one periodic stack of amorphous Tb₀.₈B₀.₂O₁.₅ and 4H-SiC(0001), with two interfaces", "formula": "Tb32B8C120H24O72Si120", "method": "Quenched from the melt with the learned potential PET-MAD, and partly relaxed in r²SCAN (our DFT code) with the channel's inner planes held. The barriers use this stack's line-up, HSE06 edges for the channel, and dielectric-dependent PBE0 edges for the vibrating glass. The channel is two mirrored halves, whose backs are capped with hydrogen and face each other across a gap.", "check_against_measurements": {"summary": "Barriers for holes were compared with 18 photoemission values from three groups, mostly of simple oxides on GaN. A change of insulator within one group's values was 0.63 eV off, against 1.03 eV for predicting no change, but among the metal oxides alone it was hardly better than predicting no change. Barriers for electrons failed the same check (1.6 eV off, no better than no change), and oxynitrides, the interface's own dipole and the other properties are unchecked.", "properties": {"barrier for holes": {"bar": "missed, with an error in a change of 0.63 eV, where 0.5 was allowed and predicting no change gives 1.03", "least_change_taken_as_resolved": "0.65 eV"}}, "failed": {"barrier for electrons": "an error in a change of 1.63 eV, against a bar of 0.50 and 1.60 for predicting no change"}}, "known_limit": "Against 12 measured cases on GaN and SiC, ten of this method's conduction edges were within about 0.8 eV, as often high as low. MgO's was about 3 eV too low, and that of an oxide of Al and Ti 1.5 eV too high. So a change in the barrier for electrons between insulators was no better than predicting none. Where our DFT code holds a lanthanide's 4f shell in the core, it uses pslibrary's PAW files with an added f projector. That projector was set by agreement with VASP, so a repeat in VASP isn't wholly independent.", "caveats": ["The learned potential treated Tb as Y. DFT has Tb with its 4f shell in the core, so the edges leave out any 4f levels.", "By our own rule, a cell is partly crystallised if its cations' strongest Bragg peak is over half a perfect crystal's. Glassy ones have 0.15 to 0.4 of it, and some lie between.", "The hybrid's gaps of these glasses can miss those of real films by about 2 eV either way. Silica's is 9.9 eV against a measured 8.9 (Afanas'ev and Stesmans, 2000), and MgO's barriers on GaN are 2.3 eV for holes and 0.1 for electrons, against a measured 1.2 and 2.8 (Supardan and colleagues, 2019)."], "quench_ps": 13.8, "partly_crystallised": false, "strongest_bragg_peak_of_the_cations": 0.237, "barriers_ev": {"electrons": 0.471, "holes": 2.284}, "r2scan_gap_at_one_k_point_ev": 1.763, "largest_force_left_ev_angstrom": 0.055, "structure_from_learned_potential": {"lattice_angstrom": [[9.228, 5.328, 0.0], [-9.228, 5.328, 0.0], [0.0, 0.0, 45.7]], "sites_fractional": [["Si", 0.0009, 0.5046, 0.5996], ["Si", 0.171, 0.8388, 0.6001], ["Si", 0.9996, 0.9991, 0.5964], ["Si", 0.1631, 0.3336, 0.5995], ["Si", 0.3312, 0.6654, 0.6004], ["Si", 0.3361, 0.1714, 0.6009], ["Si", 0.5009, 0.4998, 0.6002], ["Si", 0.6624, 0.8296, 0.601], ["Si", 0.4993, 0.9998, 0.6005], ["Si", 0.6682, 0.3344, 0.6017], ["Si", 0.8353, 0.6694, 0.6007], ["Si", 0.8322, 0.1639, 0.5993], ["C", 0.1674, 0.6692, 0.5856], ["C", 0.3359, 0.0048, 0.586], ["C", 0.1669, 0.1679, 0.5861], ["C", 0.3326, 0.4985, 0.5862], ["C", 0.4995, 0.8331, 0.5863], ["C", 0.5023, 0.335, 0.5861], ["C", 0.6671, 0.6671, 0.5865], ["C", 0.8302, 0.9963, 0.5857], ["C", 0.6668, 0.1669, 0.5864], ["C", 0.8328, 0.5018, 0.5864], ["C", 0.0008, 0.8334, 0.5855], ["C", 0.9978, 0.3341, 0.5858], ["Si", 0.167, 0.6672, 0.5448], ["Si", 0.3342, 0.001, 0.545], ["Si", 0.1671, 0.1669, 0.5445], ["Si", 0.3333, 0.4998, 0.545], ["Si", 0.4998, 0.8332, 0.5451], ["Si", 0.5007, 0.3336, 0.5451], ["Si", 0.6665, 0.6665, 0.5451], ["Si", 0.8324, 0.9989, 0.5443], ["Si", 0.6664, 0.167, 0.5451], ["Si", 0.8327, 0.5001, 0.5451], ["Si", 0.0, 0.833, 0.5444], ["Si", 0.9995, 0.3339, 0.5447], ["C", 0.1667, 0.5, 0.5309], ["C", 0.3333, 0.8333, 0.5309], ["C", 0.1667, 1.0, 0.5309], ["C", 0.3333, 0.3333, 0.5309], ["C", 0.5, 0.6667, 0.5309], ["C", 0.5, 0.1667, 0.5309], ["C", 0.6667, 0.5, 0.5309], ["C", 0.8333, 0.8333, 0.5309], ["C", 0.6667, 1.0, 0.5309], ["C", 0.8333, 0.3333, 0.5309], ["C", 0.0, 0.6667, 0.5309], ["C", 0.0, 0.1667, 0.5309], ["Si", 0.1667, 0.5, 0.4895], ["Si", 0.3333, 0.8333, 0.4895], ["Si", 0.1667, 1.0, 0.4895], ["Si", 0.3333, 0.3333, 0.4895], ["Si", 0.5, 0.6667, 0.4895], ["Si", 0.5, 0.1667, 0.4895], ["Si", 0.6667, 0.5, 0.4895], ["Si", 0.8333, 0.8333, 0.4895], ["Si", 0.6667, 1.0, 0.4895], ["Si", 0.8333, 0.3333, 0.4895], ["Si", 0.0, 0.6667, 0.4895], ["Si", 0.0, 0.1667, 0.4895], ["C", 0.1667, 0.6667, 0.4757], ["C", 0.3333, 0.0, 0.4757], ["C", 0.1667, 0.1667, 0.4757], ["C", 0.3333, 0.5, 0.4757], ["C", 0.5, 0.8333, 0.4757], ["C", 0.5, 0.3333, 0.4757], ["C", 0.6667, 0.6667, 0.4757], ["C", 0.8333, 0.0, 0.4757], ["C", 0.6667, 0.1667, 0.4757], ["C", 0.8333, 0.5, 0.4757], ["C", 0.0, 0.8333, 0.4757], ["C", 0.0, 0.3333, 0.4757], ["Si", 0.1667, 0.6667, 0.4344], ["Si", 0.3333, 0.0, 0.4344], ["Si", 0.1667, 0.1667, 0.4344], ["Si", 0.3333, 0.5, 0.4344], ["Si", 0.5, 0.8333, 0.4344], ["Si", 0.5, 0.3333, 0.4344], ["Si", 0.6667, 0.6667, 0.4344], ["Si", 0.8333, 0.0, 0.4344], ["Si", 0.6667, 0.1667, 0.4344], ["Si", 0.8333, 0.5, 0.4344], ["Si", 0.0, 0.8333, 0.4344], ["Si", 0.0, 0.3333, 0.4344], ["C", 1.0, 0.5, 0.4207], ["C", 0.1667, 0.8333, 0.4207], ["C", 0.0, 0.0, 0.4207], ["C", 0.1667, 0.3333, 0.4207], ["C", 0.3333, 0.6667, 0.4207], ["C", 0.3333, 0.1667, 0.4207], ["C", 0.5, 0.5, 0.4207], ["C", 0.6667, 0.8333, 0.4207], ["C", 0.5, 1.0, 0.4207], ["C", 0.6667, 0.3333, 0.4207], ["C", 0.8333, 0.6667, 0.4207], ["C", 0.8333, 0.1667, 0.4207], ["Si", 1.0, 0.5, 0.3793], ["Si", 0.1667, 0.8333, 0.3793], ["Si", 0.0, 0.0, 0.3793], ["Si", 0.1667, 0.3333, 0.3793], ["Si", 0.3333, 0.6667, 0.3793], ["Si", 0.3333, 0.1667, 0.3793], ["Si", 0.5, 0.5, 0.3793], ["Si", 0.6667, 0.8333, 0.3793], ["Si", 0.5, 1.0, 0.3793], ["Si", 0.6667, 0.3333, 0.3793], ["Si", 0.8333, 0.6667, 0.3793], ["Si", 0.8333, 0.1667, 0.3793], ["C", 0.1667, 0.6667, 0.3655], ["C", 0.3333, 0.0, 0.3655], ["C", 0.1667, 0.1667, 0.3655], ["C", 0.3333, 0.5, 0.3655], ["C", 0.5, 0.8333, 0.3655], ["C", 0.5, 0.3333, 0.3655], ["C", 0.6667, 0.6667, 0.3655], ["C", 0.8333, 0.0, 0.3655], ["C", 0.6667, 0.1667, 0.3655], ["C", 0.8333, 0.5, 0.3655], ["C", 0.0, 0.8333, 0.3655], ["C", 0.0, 0.3333, 0.3655], ["H", 0.1667, 0.6667, 0.3421], ["H", 0.3333, 0.0, 0.3421], ["H", 0.1667, 0.1667, 0.3421], ["H", 0.3333, 0.5, 0.3421], ["H", 0.5, 0.8333, 0.3421], ["H", 0.5, 0.3333, 0.3421], ["H", 0.6667, 0.6667, 0.3421], ["H", 0.8333, 0.0, 0.3421], ["H", 0.6667, 0.1667, 0.3421], ["H", 0.8333, 0.5, 0.3421], ["H", 0.0, 0.8333, 0.3421], ["H", 0.0, 0.3333, 0.3421], ["Si", 0.9982, 0.5055, 0.9996], ["Si", 0.1659, 0.8371, 0.0005], ["Si", 0.0026, 0.0089, 1.0], ["Si", 0.1665, 0.3337, 0.0001], ["Si", 0.3312, 0.6709, 0.9995], ["Si", 0.3354, 0.169, 0.9997], ["Si", 0.4968, 0.5073, 0.0008], ["Si", 0.6647, 0.8359, 0.9995], ["Si", 0.5011, 0.001, 0.9989], ["Si", 0.6684, 0.3354, 0.0007], ["Si", 0.8279, 0.6689, 0.9998], ["Si", 0.8322, 0.1695, 0.9997], ["C", 0.1646, 0.67, 0.0137], ["C", 0.3344, 0.0026, 0.0135], ["C", 0.1693, 0.1695, 0.014], ["C", 0.3289, 0.5016, 0.0138], ["C", 0.4996, 0.8357, 0.0138], ["C", 0.5004, 0.3379, 0.0129], ["C", 0.6642, 0.6703, 0.0142], ["C", 0.8335, 0.0031, 0.0131], ["C", 0.6663, 0.168, 0.0137], ["C", 0.832, 0.5034, 0.0141], ["C", 0.9981, 0.8381, 0.0128], ["C", 0.9999, 0.3366, 0.0128], ["Si", 0.1664, 0.6672, 0.0549], ["Si", 0.3337, 0.0003, 0.0549], ["Si", 0.1672, 0.1669, 0.0552], ["Si", 0.3323, 0.5003, 0.0551], ["Si", 0.5, 0.8338, 0.0548], ["Si", 0.5001, 0.3341, 0.0548], ["Si", 0.6662, 0.6673, 0.0552], ["Si", 0.8332, 0.0003, 0.0548], ["Si", 0.6666, 0.1665, 0.055], ["Si", 0.8332, 0.5006, 0.0551], ["Si", 0.9996, 0.8343, 0.0548], ["Si", 0.0001, 0.3341, 0.0547], ["C", 0.1667, 0.5, 0.0688], ["C", 0.3333, 0.8333, 0.0688], ["C", 0.1667, 1.0, 0.0688], ["C", 0.3333, 0.3333, 0.0688], ["C", 0.5, 0.6667, 0.0688], ["C", 0.5, 0.1667, 0.0688], ["C", 0.6667, 0.5, 0.0688], ["C", 0.8333, 0.8333, 0.0688], ["C", 0.6667, 1.0, 0.0688], ["C", 0.8333, 0.3333, 0.0688], ["C", 0.0, 0.6667, 0.0688], ["C", 0.0, 0.1667, 0.0688], ["Si", 0.1667, 0.5, 0.1102], ["Si", 0.3333, 0.8333, 0.1102], ["Si", 0.1667, 1.0, 0.1102], ["Si", 0.3333, 0.3333, 0.1102], ["Si", 0.5, 0.6667, 0.1102], ["Si", 0.5, 0.1667, 0.1102], ["Si", 0.6667, 0.5, 0.1102], ["Si", 0.8333, 0.8333, 0.1102], ["Si", 0.6667, 1.0, 0.1102], ["Si", 0.8333, 0.3333, 0.1102], ["Si", 0.0, 0.6667, 0.1102], ["Si", 0.0, 0.1667, 0.1102], ["C", 0.1667, 0.6667, 0.124], ["C", 0.3333, 0.0, 0.124], ["C", 0.1667, 0.1667, 0.124], ["C", 0.3333, 0.5, 0.124], ["C", 0.5, 0.8333, 0.124], ["C", 0.5, 0.3333, 0.124], ["C", 0.6667, 0.6667, 0.124], ["C", 0.8333, 0.0, 0.124], ["C", 0.6667, 0.1667, 0.124], ["C", 0.8333, 0.5, 0.124], ["C", 0.0, 0.8333, 0.124], ["C", 0.0, 0.3333, 0.124], ["Si", 0.1667, 0.6667, 0.1653], ["Si", 0.3333, 0.0, 0.1653], ["Si", 0.1667, 0.1667, 0.1653], ["Si", 0.3333, 0.5, 0.1653], ["Si", 0.5, 0.8333, 0.1653], ["Si", 0.5, 0.3333, 0.1653], ["Si", 0.6667, 0.6667, 0.1653], ["Si", 0.8333, 0.0, 0.1653], ["Si", 0.6667, 0.1667, 0.1653], ["Si", 0.8333, 0.5, 0.1653], ["Si", 0.0, 0.8333, 0.1653], ["Si", 0.0, 0.3333, 0.1653], ["C", 1.0, 0.5, 0.1789], ["C", 0.1667, 0.8333, 0.1789], ["C", 0.0, 0.0, 0.1789], ["C", 0.1667, 0.3333, 0.1789], ["C", 0.3333, 0.6667, 0.1789], ["C", 0.3333, 0.1667, 0.1789], ["C", 0.5, 0.5, 0.1789], ["C", 0.6667, 0.8333, 0.1789], ["C", 0.5, 1.0, 0.1789], ["C", 0.6667, 0.3333, 0.1789], ["C", 0.8333, 0.6667, 0.1789], ["C", 0.8333, 0.1667, 0.1789], ["Si", 1.0, 0.5, 0.2204], ["Si", 0.1667, 0.8333, 0.2204], ["Si", 0.0, 0.0, 0.2204], ["Si", 0.1667, 0.3333, 0.2204], ["Si", 0.3333, 0.6667, 0.2204], ["Si", 0.3333, 0.1667, 0.2204], ["Si", 0.5, 0.5, 0.2204], ["Si", 0.6667, 0.8333, 0.2204], ["Si", 0.5, 1.0, 0.2204], ["Si", 0.6667, 0.3333, 0.2204], ["Si", 0.8333, 0.6667, 0.2204], ["Si", 0.8333, 0.1667, 0.2204], ["C", 0.1667, 0.6667, 0.2342], ["C", 0.3333, 0.0, 0.2342], ["C", 0.1667, 0.1667, 0.2342], ["C", 0.3333, 0.5, 0.2342], ["C", 0.5, 0.8333, 0.2342], ["C", 0.5, 0.3333, 0.2342], ["C", 0.6667, 0.6667, 0.2342], ["C", 0.8333, 0.0, 0.2342], ["C", 0.6667, 0.1667, 0.2342], ["C", 0.8333, 0.5, 0.2342], ["C", 0.0, 0.8333, 0.2342], ["C", 0.0, 0.3333, 0.2342], ["H", 0.1667, 0.6667, 0.2576], ["H", 0.3333, 0.0, 0.2576], ["H", 0.1667, 0.1667, 0.2576], ["H", 0.3333, 0.5, 0.2576], ["H", 0.5, 0.8333, 0.2576], ["H", 0.5, 0.3333, 0.2576], ["H", 0.6667, 0.6667, 0.2576], ["H", 0.8333, 0.0, 0.2576], ["H", 0.6667, 0.1667, 0.2576], ["H", 0.8333, 0.5, 0.2576], ["H", 0.0, 0.8333, 0.2576], ["H", 0.0, 0.3333, 0.2576], ["O", 0.2801, 0.6598, 0.9043], ["O", 0.6993, 0.5461, 0.8632], ["Tb", 0.9132, 0.5, 0.8558], ["Tb", 0.8432, 0.6497, 0.79], ["Tb", 0.0532, 0.6897, 0.6674], ["O", 0.0502, 0.5787, 0.8142], ["O", 0.5303, 0.0269, 0.697], ["Tb", 0.3394, 0.9947, 0.9353], ["Tb", 0.4099, 0.2688, 0.7365], ["O", 0.8322, 0.1708, 0.9636], ["O", 0.8452, 0.6804, 0.6364], ["O", 0.3423, 0.1708, 0.9633], ["B", 0.667, 0.5175, 0.8927], ["B", 0.196, 0.6632, 0.8106], ["O", 0.122, 0.0443, 0.8237], ["Tb", 0.5586, 0.6653, 0.7337], ["O", 0.0593, 0.7475, 0.8579], ["Tb", 0.4831, 0.6805, 0.9331], ["O", 0.2285, 0.2926, 0.8419], ["B", 0.0453, 0.8098, 0.883], ["O", 0.4894, 0.5173, 0.9649], ["O", 0.7023, 0.7484, 0.8139], ["O", 0.2868, 0.6062, 0.8088], ["O", 0.9161, 0.539, 0.7635], ["O", 0.1632, 0.8615, 0.9021], ["Tb", 0.6807, 0.0772, 0.8542], ["O", 0.6614, 0.8268, 0.6371], ["O", 0.582, 0.3878, 0.7011], ["O", 0.4318, 0.1984, 0.9046], ["O", 0.2524, 0.7436, 0.6917], ["O", 0.563, 0.5418, 0.9046], ["Tb", 0.9123, 0.8522, 0.7293], ["O", 0.0461, 0.994, 0.6895], ["O", 0.9868, 0.5111, 0.9639], ["O", 0.0013, 0.5089, 0.6351], ["O", 0.0125, 0.5335, 0.9065], ["B", 0.1443, 0.5549, 0.8957], ["O", 0.9181, 0.796, 0.8934], ["O", 0.5172, 0.8317, 0.8504], ["B", 0.2234, 0.1858, 0.8249], ["O", 0.8596, 0.1372, 0.6928], ["O", 0.8812, 0.67, 0.6971], ["O", 0.0071, 0.8678, 0.776], ["O", 0.7318, 0.4564, 0.9089], ["O", 0.5419, 0.207, 0.8574], ["O", 0.1711, 0.8487, 0.6347], ["Tb", 0.5215, 0.8007, 0.8032], ["O", 0.1517, 0.3274, 0.6352], ["Tb", 0.6796, 0.6103, 0.6701], ["Tb", 0.8116, 0.0042, 0.9307], ["O", 0.7368, 0.6418, 0.7497], ["O", 0.8214, 0.6695, 0.9645], ["Tb", 0.7232, 0.7852, 0.8651], ["O", 0.3331, 0.6742, 0.9646], ["O", 0.3417, 0.19, 0.6362], ["O", 0.7204, 0.8047, 0.6966], ["O", 0.1279, 0.4841, 0.8698], ["O", 0.8142, 0.1791, 0.8995], ["O", 0.4032, 0.4527, 0.7559], ["O", 0.4289, 0.5901, 0.6931], ["Tb", 0.5417, 0.3742, 0.8321], ["O", 0.7824, 0.2491, 0.7471], ["O", 0.4604, 0.0061, 0.888], ["Tb", 0.853, 0.981, 0.6642], ["O", 0.6665, 0.3292, 0.6372], ["O", 0.8378, 0.1481, 0.6345], ["Tb", 0.3201, 0.3709, 0.6666], ["Tb", 0.5865, 0.033, 0.7419], ["Tb", 0.8105, 0.4686, 0.7235], ["B", 0.4764, 0.1414, 0.8834], ["Tb", 0.2097, 0.5552, 0.7167], ["O", 0.0593, 0.1759, 0.9191], ["O", 0.1625, 0.842, 0.9644], ["Tb", 0.9711, 0.205, 0.7343], ["O", 0.4198, 0.0912, 0.7583], ["O", 0.1612, 0.3098, 0.9636], ["Tb", 0.2316, 0.9812, 0.7887], ["O", 0.7403, 0.4331, 0.814], ["O", 0.5005, 0.0018, 0.9633], ["Tb", 0.9762, 0.3298, 0.6644], ["O", 0.0145, 0.0439, 0.963], ["O", 0.0121, 0.2194, 0.7903], ["O", 0.3024, 0.1754, 0.6936], ["O", 0.9879, 0.4832, 0.6974], ["Tb", 0.2337, 0.3996, 0.7884], ["O", 0.3304, 0.6624, 0.6353], ["O", 0.5055, 0.5014, 0.636], ["Tb", 0.0214, 0.237, 0.8699], ["Tb", 0.3105, 0.8017, 0.8658], ["Tb", 0.8367, 0.3362, 0.9335], ["Tb", 0.8911, 0.3521, 0.7893], ["Tb", 0.4556, 0.8164, 0.6689], ["O", 0.6708, 0.331, 0.9646], ["Tb", 0.986, 0.6939, 0.936], ["O", 0.4955, 0.9979, 0.6361], ["O", 0.4837, 0.796, 0.7548], ["O", 0.1469, 0.3455, 0.6964], ["Tb", 0.8862, 0.9961, 0.8001], ["O", 0.8262, 0.978, 0.7516], ["O", 0.6645, 0.838, 0.9637], ["B", 0.1638, 0.0926, 0.7048], ["O", 0.6495, 0.8443, 0.9037], ["O", 0.1496, 0.112, 0.7347], ["O", 0.2708, 0.8162, 0.8125], ["O", 0.8759, 0.2905, 0.8417], ["B", 0.0882, 0.1824, 0.9482], ["O", 0.3383, 0.2335, 0.8038], ["O", 0.8567, 0.0152, 0.853], ["Tb", 0.4992, 0.1677, 0.6662], ["O", 0.1074, 0.4321, 0.7561], ["O", 0.6791, 0.03, 0.8046], ["Tb", 0.5208, 0.368, 0.9395]]}, "structure_after_r2scan": {"lattice_angstrom": [[9.228, 5.328, 0.0], [-9.228, 5.328, 0.0], [0.0, 0.0, 45.7]], "sites_fractional": [["Si", 0.9998, 0.5009, 0.6], ["Si", 0.1712, 0.837, 0.6002], ["Si", 0.0011, 0.9983, 0.5908], ["Si", 0.1644, 0.3329, 0.5994], ["Si", 0.3297, 0.6636, 0.6006], ["Si", 0.3377, 0.1683, 0.6006], ["Si", 0.5007, 0.498, 0.6002], ["Si", 0.6603, 0.826, 0.6006], ["Si", 0.4992, 0.9965, 0.6004], ["Si", 0.6679, 0.3332, 0.6019], ["Si", 0.8343, 0.6679, 0.6004], ["Si", 0.8329, 0.1618, 0.5997], ["C", 0.1659, 0.667, 0.586], ["C", 0.3359, 0.0021, 0.5861], ["C", 0.1684, 0.1671, 0.5861], ["C", 0.3328, 0.4977, 0.5864], ["C", 0.4985, 0.8306, 0.5862], ["C", 0.5022, 0.3332, 0.5862], ["C", 0.6667, 0.6652, 0.5863], ["C", 0.8306, 0.9942, 0.5858], ["C", 0.6674, 0.1653, 0.5871], ["C", 0.8329, 0.5003, 0.5868], ["C", 0.0012, 0.8319, 0.5854], ["C", 0.9982, 0.3318, 0.5861], ["Si", 0.1669, 0.6669, 0.545], ["Si", 0.3346, 0.0005, 0.545], ["Si", 0.1681, 0.1675, 0.5438], ["Si", 0.3332, 0.5, 0.5451], ["Si", 0.4992, 0.8323, 0.545], ["Si", 0.5011, 0.3332, 0.5451], ["Si", 0.666, 0.6657, 0.545], ["Si", 0.8317, 0.9984, 0.5437], ["Si", 0.6667, 0.1671, 0.5454], ["Si", 0.8324, 0.4996, 0.5453], ["Si", 0.0, 0.832, 0.5437], ["Si", 0.9996, 0.3339, 0.5448], ["C", 0.1667, 0.5, 0.5309], ["C", 0.3333, 0.8333, 0.5309], ["C", 0.1667, 1.0, 0.5309], ["C", 0.3333, 0.3333, 0.5309], ["C", 0.5, 0.6667, 0.5309], ["C", 0.5, 0.1667, 0.5309], ["C", 0.6667, 0.5, 0.5309], ["C", 0.8333, 0.8333, 0.5309], ["C", 0.6667, 1.0, 0.5309], ["C", 0.8333, 0.3333, 0.5309], ["C", 0.0, 0.6667, 0.5309], ["C", 0.0, 0.1667, 0.5309], ["Si", 0.1667, 0.5, 0.4895], ["Si", 0.3333, 0.8333, 0.4895], ["Si", 0.1667, 1.0, 0.4895], ["Si", 0.3333, 0.3333, 0.4895], ["Si", 0.5, 0.6667, 0.4895], ["Si", 0.5, 0.1667, 0.4895], ["Si", 0.6667, 0.5, 0.4895], ["Si", 0.8333, 0.8333, 0.4895], ["Si", 0.6667, 1.0, 0.4895], ["Si", 0.8333, 0.3333, 0.4895], ["Si", 0.0, 0.6667, 0.4895], ["Si", 0.0, 0.1667, 0.4895], ["C", 0.1667, 0.6667, 0.4757], ["C", 0.3333, 0.0, 0.4757], ["C", 0.1667, 0.1667, 0.4757], ["C", 0.3333, 0.5, 0.4757], ["C", 0.5, 0.8333, 0.4757], ["C", 0.5, 0.3333, 0.4757], ["C", 0.6667, 0.6667, 0.4757], ["C", 0.8333, 0.0, 0.4757], ["C", 0.6667, 0.1667, 0.4757], ["C", 0.8333, 0.5, 0.4757], ["C", 0.0, 0.8333, 0.4757], ["C", 0.0, 0.3333, 0.4757], ["Si", 0.1667, 0.6667, 0.4344], ["Si", 0.3333, 0.0, 0.4344], ["Si", 0.1667, 0.1667, 0.4344], ["Si", 0.3333, 0.5, 0.4344], ["Si", 0.5, 0.8333, 0.4344], ["Si", 0.5, 0.3333, 0.4344], ["Si", 0.6667, 0.6667, 0.4344], ["Si", 0.8333, 0.0, 0.4344], ["Si", 0.6667, 0.1667, 0.4344], ["Si", 0.8333, 0.5, 0.4344], ["Si", 0.0, 0.8333, 0.4344], ["Si", 0.0, 0.3333, 0.4344], ["C", 1.0, 0.5, 0.4207], ["C", 0.1667, 0.8333, 0.4207], ["C", 0.0, 0.0, 0.4207], ["C", 0.1667, 0.3333, 0.4207], ["C", 0.3333, 0.6667, 0.4207], ["C", 0.3333, 0.1667, 0.4207], ["C", 0.5, 0.5, 0.4207], ["C", 0.6667, 0.8333, 0.4207], ["C", 0.5, 1.0, 0.4207], ["C", 0.6667, 0.3333, 0.4207], ["C", 0.8333, 0.6667, 0.4207], ["C", 0.8333, 0.1667, 0.4207], ["Si", 1.0, 0.5, 0.3793], ["Si", 0.1667, 0.8333, 0.3793], ["Si", 0.0, 0.0, 0.3793], ["Si", 0.1667, 0.3333, 0.3793], ["Si", 0.3333, 0.6667, 0.3793], ["Si", 0.3333, 0.1667, 0.3793], ["Si", 0.5, 0.5, 0.3793], ["Si", 0.6667, 0.8333, 0.3793], ["Si", 0.5, 1.0, 0.3793], ["Si", 0.6667, 0.3333, 0.3793], ["Si", 0.8333, 0.6667, 0.3793], ["Si", 0.8333, 0.1667, 0.3793], ["C", 0.1667, 0.6667, 0.3655], ["C", 0.3333, 0.0, 0.3655], ["C", 0.1667, 0.1667, 0.3655], ["C", 0.3333, 0.5, 0.3655], ["C", 0.5, 0.8333, 0.3655], ["C", 0.5, 0.3333, 0.3655], ["C", 0.6667, 0.6667, 0.3655], ["C", 0.8333, 0.0, 0.3655], ["C", 0.6667, 0.1667, 0.3655], ["C", 0.8333, 0.5, 0.3655], ["C", 0.0, 0.8333, 0.3655], ["C", 0.0, 0.3333, 0.3655], ["H", 0.1667, 0.6667, 0.3421], ["H", 0.3333, 0.0, 0.3421], ["H", 0.1667, 0.1667, 0.3421], ["H", 0.3333, 0.5, 0.3421], ["H", 0.5, 0.8333, 0.3421], ["H", 0.5, 0.3333, 0.3421], ["H", 0.6667, 0.6667, 0.3421], ["H", 0.8333, 0.0, 0.3421], ["H", 0.6667, 0.1667, 0.3421], ["H", 0.8333, 0.5, 0.3421], ["H", 0.0, 0.8333, 0.3421], ["H", 0.0, 0.3333, 0.3421], ["Si", 0.9988, 0.5022, 1.0], ["Si", 0.1656, 0.8342, 0.0005], ["Si", 0.0032, 0.006, 0.0006], ["Si", 0.1667, 0.3313, 0.0002], ["Si", 0.332, 0.6692, 0.9994], ["Si", 0.3353, 0.1664, 0.9996], ["Si", 0.4975, 0.5045, 0.0006], ["Si", 0.665, 0.8335, 0.9999], ["Si", 0.5018, 0.9991, 0.9991], ["Si", 0.6696, 0.3331, 0.0008], ["Si", 0.8287, 0.6665, 0.9997], ["Si", 0.8325, 0.1661, 0.0001], ["C", 0.1652, 0.6678, 0.0137], ["C", 0.3343, 0.0003, 0.0133], ["C", 0.17, 0.1678, 0.0141], ["C", 0.3297, 0.4998, 0.0135], ["C", 0.5, 0.8339, 0.0139], ["C", 0.501, 0.3356, 0.0128], ["C", 0.6648, 0.6679, 0.014], ["C", 0.834, 0.0005, 0.0134], ["C", 0.667, 0.166, 0.0139], ["C", 0.8328, 0.5015, 0.0141], ["C", 0.9984, 0.8356, 0.013], ["C", 0.0004, 0.3341, 0.0129], ["Si", 0.1665, 0.6668, 0.0549], ["Si", 0.3336, 0.9999, 0.0548], ["Si", 0.1675, 0.1667, 0.0553], ["Si", 0.3324, 0.4999, 0.0549], ["Si", 0.4999, 0.8334, 0.0549], ["Si", 0.5001, 0.3337, 0.0548], ["Si", 0.6662, 0.6668, 0.0551], ["Si", 0.8331, 0.9997, 0.055], ["Si", 0.6667, 0.1661, 0.0551], ["Si", 0.8332, 0.5003, 0.0551], ["Si", 0.9995, 0.8337, 0.0548], ["Si", 0.0001, 0.3336, 0.0548], ["C", 0.1667, 0.5, 0.0688], ["C", 0.3333, 0.8333, 0.0688], ["C", 0.1667, 1.0, 0.0688], ["C", 0.3333, 0.3333, 0.0688], ["C", 0.5, 0.6667, 0.0688], ["C", 0.5, 0.1667, 0.0688], ["C", 0.6667, 0.5, 0.0688], ["C", 0.8333, 0.8333, 0.0688], ["C", 0.6667, 1.0, 0.0688], ["C", 0.8333, 0.3333, 0.0688], ["C", 0.0, 0.6667, 0.0688], ["C", 0.0, 0.1667, 0.0688], ["Si", 0.1667, 0.5, 0.1102], ["Si", 0.3333, 0.8333, 0.1102], ["Si", 0.1667, 1.0, 0.1102], ["Si", 0.3333, 0.3333, 0.1102], ["Si", 0.5, 0.6667, 0.1102], ["Si", 0.5, 0.1667, 0.1102], ["Si", 0.6667, 0.5, 0.1102], ["Si", 0.8333, 0.8333, 0.1102], ["Si", 0.6667, 1.0, 0.1102], ["Si", 0.8333, 0.3333, 0.1102], ["Si", 0.0, 0.6667, 0.1102], ["Si", 0.0, 0.1667, 0.1102], ["C", 0.1667, 0.6667, 0.124], ["C", 0.3333, 0.0, 0.124], ["C", 0.1667, 0.1667, 0.124], ["C", 0.3333, 0.5, 0.124], ["C", 0.5, 0.8333, 0.124], ["C", 0.5, 0.3333, 0.124], ["C", 0.6667, 0.6667, 0.124], ["C", 0.8333, 0.0, 0.124], ["C", 0.6667, 0.1667, 0.124], ["C", 0.8333, 0.5, 0.124], ["C", 0.0, 0.8333, 0.124], ["C", 0.0, 0.3333, 0.124], ["Si", 0.1667, 0.6667, 0.1653], ["Si", 0.3333, 0.0, 0.1653], ["Si", 0.1667, 0.1667, 0.1653], ["Si", 0.3333, 0.5, 0.1653], ["Si", 0.5, 0.8333, 0.1653], ["Si", 0.5, 0.3333, 0.1653], ["Si", 0.6667, 0.6667, 0.1653], ["Si", 0.8333, 0.0, 0.1653], ["Si", 0.6667, 0.1667, 0.1653], ["Si", 0.8333, 0.5, 0.1653], ["Si", 0.0, 0.8333, 0.1653], ["Si", 0.0, 0.3333, 0.1653], ["C", 1.0, 0.5, 0.1789], ["C", 0.1667, 0.8333, 0.1789], ["C", 0.0, 0.0, 0.1789], ["C", 0.1667, 0.3333, 0.1789], ["C", 0.3333, 0.6667, 0.1789], ["C", 0.3333, 0.1667, 0.1789], ["C", 0.5, 0.5, 0.1789], ["C", 0.6667, 0.8333, 0.1789], ["C", 0.5, 1.0, 0.1789], ["C", 0.6667, 0.3333, 0.1789], ["C", 0.8333, 0.6667, 0.1789], ["C", 0.8333, 0.1667, 0.1789], ["Si", 1.0, 0.5, 0.2204], ["Si", 0.1667, 0.8333, 0.2204], ["Si", 0.0, 0.0, 0.2204], ["Si", 0.1667, 0.3333, 0.2204], ["Si", 0.3333, 0.6667, 0.2204], ["Si", 0.3333, 0.1667, 0.2204], ["Si", 0.5, 0.5, 0.2204], ["Si", 0.6667, 0.8333, 0.2204], ["Si", 0.5, 1.0, 0.2204], ["Si", 0.6667, 0.3333, 0.2204], ["Si", 0.8333, 0.6667, 0.2204], ["Si", 0.8333, 0.1667, 0.2204], ["C", 0.1667, 0.6667, 0.2342], ["C", 0.3333, 0.0, 0.2342], ["C", 0.1667, 0.1667, 0.2342], ["C", 0.3333, 0.5, 0.2342], ["C", 0.5, 0.8333, 0.2342], ["C", 0.5, 0.3333, 0.2342], ["C", 0.6667, 0.6667, 0.2342], ["C", 0.8333, 0.0, 0.2342], ["C", 0.6667, 0.1667, 0.2342], ["C", 0.8333, 0.5, 0.2342], ["C", 0.0, 0.8333, 0.2342], ["C", 0.0, 0.3333, 0.2342], ["H", 0.1667, 0.6667, 0.2576], ["H", 0.3333, 0.0, 0.2576], ["H", 0.1667, 0.1667, 0.2576], ["H", 0.3333, 0.5, 0.2576], ["H", 0.5, 0.8333, 0.2576], ["H", 0.5, 0.3333, 0.2576], ["H", 0.6667, 0.6667, 0.2576], ["H", 0.8333, 0.0, 0.2576], ["H", 0.6667, 0.1667, 0.2576], ["H", 0.8333, 0.5, 0.2576], ["H", 0.0, 0.8333, 0.2576], ["H", 0.0, 0.3333, 0.2576], ["O", 0.2844, 0.6436, 0.904], ["O", 0.7058, 0.5244, 0.8626], ["Tb", 0.9178, 0.4761, 0.8566], ["Tb", 0.8524, 0.6295, 0.7908], ["Tb", 0.0668, 0.6811, 0.6674], ["O", 0.0572, 0.5559, 0.8154], ["O", 0.5376, 0.0151, 0.6969], ["Tb", 0.3397, 0.9881, 0.9355], ["Tb", 0.4169, 0.2446, 0.7369], ["O", 0.834, 0.163, 0.964], ["O", 0.8476, 0.6865, 0.636], ["O", 0.3422, 0.1667, 0.9631], ["B", 0.6753, 0.5047, 0.8922], ["B", 0.2026, 0.6395, 0.8116], ["O", 0.1316, 0.0217, 0.8251], ["Tb", 0.5663, 0.6447, 0.7338], ["O", 0.0595, 0.7264, 0.8577], ["Tb", 0.4866, 0.6758, 0.9337], ["O", 0.2396, 0.2743, 0.8409], ["B", 0.0465, 0.7923, 0.8823], ["O", 0.4909, 0.5116, 0.9646], ["O", 0.7007, 0.7217, 0.8139], ["O", 0.2927, 0.5824, 0.8096], ["O", 0.9313, 0.5233, 0.764], ["O", 0.1661, 0.8493, 0.9012], ["Tb", 0.6872, 0.0557, 0.8557], ["O", 0.6585, 0.8241, 0.6366], ["O", 0.5871, 0.3693, 0.7013], ["O", 0.4395, 0.1903, 0.9037], ["O", 0.2607, 0.7348, 0.6931], ["O", 0.577, 0.5397, 0.9033], ["Tb", 0.9207, 0.833, 0.7295], ["O", 0.0502, 0.979, 0.6891], ["O", 0.9882, 0.5039, 0.9642], ["O", 0.9984, 0.4976, 0.6357], ["O", 0.0182, 0.5185, 0.9067], ["B", 0.1483, 0.5361, 0.896], ["O", 0.9191, 0.7772, 0.893], ["O", 0.5207, 0.8111, 0.8508], ["B", 0.2321, 0.1633, 0.8248], ["O", 0.8621, 0.1177, 0.6932], ["O", 0.8893, 0.6521, 0.697], ["O", 0.0128, 0.85, 0.7764], ["O", 0.7374, 0.4447, 0.9093], ["O", 0.548, 0.1876, 0.857], ["O", 0.1674, 0.8474, 0.6349], ["Tb", 0.5271, 0.7796, 0.8032], ["O", 0.1562, 0.321, 0.6352], ["Tb", 0.685, 0.5843, 0.6698], ["Tb", 0.8186, 0.9961, 0.9313], ["O", 0.7468, 0.6179, 0.7497], ["O", 0.8235, 0.6657, 0.9642], ["Tb", 0.7183, 0.7608, 0.866], ["O", 0.3345, 0.6736, 0.9644], ["O", 0.3426, 0.1831, 0.636], ["O", 0.7252, 0.7825, 0.6962], ["O", 0.1313, 0.4603, 0.8708], ["O", 0.8231, 0.1678, 0.8994], ["O", 0.4131, 0.4306, 0.7561], ["O", 0.4314, 0.5733, 0.6935], ["Tb", 0.5483, 0.3549, 0.8313], ["O", 0.7917, 0.231, 0.7473], ["O", 0.4655, 0.9924, 0.8891], ["Tb", 0.8526, 0.9604, 0.6646], ["O", 0.6658, 0.3316, 0.6378], ["O", 0.8411, 0.1383, 0.6346], ["Tb", 0.3237, 0.3556, 0.6665], ["Tb", 0.5958, 0.0121, 0.7416], ["Tb", 0.819, 0.4513, 0.7243], ["B", 0.4826, 0.1274, 0.8834], ["Tb", 0.2197, 0.5426, 0.7178], ["O", 0.0697, 0.1672, 0.9194], ["O", 0.1608, 0.8368, 0.9644], ["Tb", 0.9792, 0.186, 0.7347], ["O", 0.4292, 0.0677, 0.7589], ["O", 0.1615, 0.3057, 0.9637], ["Tb", 0.2389, 0.9571, 0.7892], ["O", 0.7475, 0.408, 0.8135], ["O", 0.5032, 0.0003, 0.9635], ["Tb", 0.9816, 0.3164, 0.6648], ["O", 0.0178, 0.039, 0.9636], ["O", 0.0206, 0.1954, 0.7898], ["O", 0.307, 0.1573, 0.6935], ["O", 0.9993, 0.4708, 0.6983], ["Tb", 0.2437, 0.3774, 0.7891], ["O", 0.3233, 0.6593, 0.6356], ["O", 0.5055, 0.4989, 0.636], ["Tb", 0.0313, 0.2154, 0.87], ["Tb", 0.3136, 0.7875, 0.8665], ["Tb", 0.8402, 0.3261, 0.9339], ["Tb", 0.9007, 0.331, 0.7899], ["Tb", 0.4641, 0.8061, 0.6688], ["O", 0.6742, 0.3274, 0.9647], ["Tb", 0.9881, 0.6822, 0.936], ["O", 0.495, 0.9897, 0.6361], ["O", 0.4826, 0.7707, 0.7541], ["O", 0.1507, 0.3269, 0.6972], ["Tb", 0.8906, 0.9728, 0.8008], ["O", 0.8244, 0.952, 0.7515], ["O", 0.6653, 0.8342, 0.964], ["B", 0.1687, 0.0745, 0.7047], ["O", 0.6537, 0.8393, 0.9035], ["O", 0.1551, 0.0891, 0.7347], ["O", 0.2775, 0.7932, 0.8133], ["O", 0.8852, 0.2671, 0.8415], ["B", 0.0938, 0.1767, 0.9487], ["O", 0.3442, 0.2073, 0.8031], ["O", 0.8613, 0.9914, 0.8532], ["Tb", 0.5014, 0.1561, 0.6661], ["O", 0.1155, 0.412, 0.757], ["O", 0.6875, 0.0086, 0.8051], ["Tb", 0.5245, 0.3616, 0.9393]]}, "definitions": "The barrier for holes is the channel's valence edge less the insulator's, and that for electrons is the insulator's conduction edge less the channel's. By our own rule, the glass's valence edge passes over one filled level for every 20 anions, which in oxides usually puts it 0.2 to 0.7 eV under the highest, and with nitrogen can put it further. Its conduction edge passes over up to as many empty levels that are spread over fewer than ten atoms.", "run_times": ["r²SCAN and HSE06 on the channel's crystal in our DFT code (8 atoms): 8 s on 16 vCPUs (Intel Xeon).", "melt, quench and vibrations of the glass with PET-MAD, 6 runs (100 atoms): 1,141 to 2,041 s each on 4 vCPUs (AMD EPYC, Intel Xeon).", "r²SCAN relaxation of the glass in our DFT code, 6 runs (100 atoms): 145 to 652 s each on 16 vCPUs (AMD EPYC).", "levels of the glass in our DFT code, once with HSE06 and twice with dielectric-dependent PBE0, 6 runs (100 atoms): 186 to 471 s each on 16 vCPUs (AMD EPYC, Intel Xeon).", "melt and quench of the insulator on the channel with PET-MAD, 10 runs (280 atoms): 829 to 5,136 s each on 16 vCPUs (AMD EPYC, Intel Xeon).", "r²SCAN relaxation of the stack in our DFT code, 10 runs (376 atoms): 219 to 445 s each on 16 vCPUs (AMD EPYC)."]}